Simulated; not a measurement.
{"formula": "ScZrZn4", "space_group": "F-43m", "property": "electric field gradients and quadrupole couplings", "method": {"name": "r²SCAN", "program": "dft", "known_error": "In our tests on 74 crystals, none a known magnet or with a U, 83 quadrupole couplings lay typically 10% from the measured ones, but small ones can be far off, and in four salts with nearly degenerate d orbitals Fe's Mössbauer splittings were mostly 1.6 to 3 times too large."}, "notes": ["The gradients are for atoms at rest. Vzz is the tensor's principal value of largest size. A coupling is the size of eQVzz/h, for the isotope's tabulated quadrupole moment Q (Stone, IAEA, INDC(NDS)-0833, 2021).", "The gradients are those of the magnetic state, whose order, uneven filling of the orbitals or slight distortion can give a site a gradient or an asymmetry that the structure's symmetry forbids. Where it makes a site's atoms differ, the largest is given. An NQR line leaves out the hyperfine field of that order, which would split it.", "The remaining notes are on the crystal's structure and ground state.", "r²SCAN can give a metal moments that are too large, or that the real one lacks, and can choose the wrong order."], "values": {"sites": {"Sc": {"Vzz_1e21_V_per_m2": 0.0}, "Zr": {"Vzz_1e21_V_per_m2": 0.0}, "Zn": {"Vzz_1e21_V_per_m2": 3.42, "asymmetry": 0.0, "Vzz_axis": "along ⟨111⟩", "isotope": "67Zn", "quadrupole_coupling_size_MHz": 10.1, "highest_NQR_line_MHz": 3.02}}}, "structure": {"cell": {"a": 7.358}, "sites": [["Sc", "4a", 0, 0, 0], ["Zr", "4c", 0.25, 0.25, 0.25], ["Zn", "16e", 0.6248, 0.6248, 0.6248]], "relaxed_in": "r²SCAN", "starting_structure": "a calculated one from the Alexandria database"}, "ground_state": {"method": "r²SCAN", "program": "dft", "energy_above_hull_meV_per_atom": 39, "magnetic_order": "ferromagnetic"}, "notes_on_the_results": {"notes": ["Among the atoms of Zn, Vzz lies along 4 different directions.", "The remaining notes are on the crystal's structure and ground state.", "Another structure of this formula, one from Alexandria in space group Immm, lies 22 meV per atom below the crystal."]}, "run_times": {"this_property": ["r²SCAN single point with electric field gradients (6 atoms, 16×16×16 k-mesh, spin-polarised): 31 s on 16 vCPUs (Intel Xeon).", "r²SCAN single point with electric field gradients (6 atoms, 12×12×12 k-mesh, spin-polarised): 1.7 min on 4 vCPUs (Intel Xeon).", "Together these used 15 vCPU-minutes."]}}